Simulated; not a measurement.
{"step": "Al(N(CH3)2)3* + Ti(N(CH3)2)2Cl2* → Al(N(CH3)2)3Cl* + Ti(N(CH3)2)2Cl*", "face": "Al₃Ti(110)", "about": "Part of a network of reactions for the thermal atomic layer deposition of Al3Ti on itself. The slab was cut from the crystal at rev-vdW-DF2's lattice (a = 3.833, c = 8.610 Å), and is 8.1 Å thick, with its lowest 57% of atoms held and Al outermost. In rev-vdW-DF2 it had the lowest surface energy of 23 endings of 9 low-index faces that aren't polar, each in its smallest cell, at chemical potentials midway between those of the film's equilibria with its two neighbouring solids. In rev-vdW-DF2's tests of this slab with Cl, CO and an adatom, a finer k-mesh than the energies' moved an energy of adsorption by up to 0.03 eV (1.9%), a wider cell (where the site was the same) by 0.007 eV (0.5%), and more held layers by 0.07 eV (4.5%), where the percentages are of those energies' mean size.", "method": "Plane-wave PAW DFT in our DFT code. rev-vdW-DF2 made the structures and vibrations, from starts that learned potentials proposed, and r²SCAN+rVV10, optB88-vdW and RPBE are single points on those structures. optB88-vdW is close kin to rev-vdW-DF2, so their agreement shows little, and RPBE has no dispersion, so it binds large fragments too weakly. A star marks what is adsorbed. Each fragment is alone in its cell on a clean face, where a film that grows is crowded and rough. Energies are electronic, with no zero-point energy unless they say so. The slab is Al88Ti24, with its lowest 64 atoms held, in a cell of 1.87 nm² by 27.5 Å, with a dipole correction. Its k-mesh is 2×2 shifted for structures and 2×2 shifted for energies, which are extrapolated from a Gaussian smearing of 0.2 eV. Each energy had a search for lower electronic states. rev-vdW-DF2's also tested for a magnet, and the other methods have spin only where it found one. Wavenumbers are with the slab held still, so by the reduced mass the stretch of a bond to one of its atoms is too low, by up to about half where that atom is much the lighter. Reactants and products are each at their lowest found, and apart, from runs that aren't among those timed here. For a metal complex that any cycle doses, a whole silane, H2, O2, O3 and N2O, that is only among the forms in which it lands from the gas. Atoms count as bonded within 1.22 times the sum of their covalent radii plus 0.1 Å, and hollows of different stacking aren't told apart.", "search": "The learned potential PET-MAD began 18 scans and 40 guesses with the bonds half made, and refined the lowest, which it also tried at 24 other places. Another learned potential climbed from 32 copies of the lowest tops. DFT tried 2 of the lowest paths, and a lower one may exist. Moves between sites and conformers are taken to be faster than the step. One calculator jumped between all these structures, which is the likely cause of any warning on its trajectory's energy.", "known_errors": ["Against 15 barriers of small molecules on Ru, Rh, Ir and NiAl, derived from measurements (three are those of functionals that match molecular beams, one of them RPBE), the mean absolute error was 0.41 eV (46% of the mean size) in rev-vdW-DF2, 0.50 (55%) in r²SCAN+rVV10, 0.35 (39%) in optB88-vdW and 0.16 (18%) in RPBE. On average rev-vdW-DF2 put the 7 from the gas 0.56 eV (77%) too low, the 5 splittings on the surface 0.29 eV (31%) too low and the 3 recombinations 0.28 eV (22%) too high. In rev-vdW-DF2, 29 differences between them of over 0.2 eV (0.87 on average) were 58% off, and 86% had the right sign. So rev-vdW-DF2 missed our pass mark (0.2 eV and 25%, with differences under 50% off and 85% right in sign). RPBE met it. Trends between faces are barely tested. No measured case had a halogen, a precursor or a large ligand, or was on Mo or a silicide.", "In all 26 whole reactions that were checked against tabulated enthalpies (of metal halides, carbonyls and RuO₄), all four methods put the way from the gaseous precursor to the film too far uphill, by a mean 1.6 to 1.9 eV a molecule (47% to 57% of the mean size). Their spread doesn't show this error, and how it's shared among the steps is unknown.", "A random 162 steps were searched again on PET-MAD alone, about three times as hard and from another seed. In rev-vdW-DF2 its top was over 0.1 eV lower (about 14% of a typical barrier) in 24, and that much higher in 11. Only 10 of the lower ones were converged saddles that lead to the products, and those were at most 0.5 eV lower.", "As a test of the program alone, VASP made r²SCAN+rVV10 single points on the same structures for 1099 steps of smaller fragments without spin. Its barriers differed from our DFT code's by a mean 0.004 eV (0.6% of their mean size), and by at most 0.03."], "outcome": "The top is a saddle that was converged on DFT's forces, with a negative curvature along its mode. DFT relaxations from its two sides gave the structures before and after it. Those could stop at 0.05 eV/Å, so either may be a shelf and no true minimum.", "top_above_the_reactants_eV": {"rev-vdW-DF2": 1.46, "r²SCAN+rVV10": 1.54, "optB88-vdW": 1.37, "RPBE": 1.51, "range": "0.17 eV, 12% of their mean size (0.17 eV without RPBE)"}, "reaction_energy_eV": {"rev-vdW-DF2": 0.3, "r²SCAN+rVV10": 0.33, "optB88-vdW": 0.21, "RPBE": 0.21, "range": "0.12 eV, 46% of their mean size (0.12 eV without RPBE)", "signs": "agree"}, "rates": {"about": "By transition-state theory, at kT/h over the highest in free energy of the top and the two sides, with no tunnelling, diffusion or count of equivalent paths. Where two fragments meet, a constant is per site, and is to be multiplied by both coverages. The adsorbate's atoms vibrate harmonically on a rigid slab, with imaginary modes and those under 50 cm⁻¹ raised to that, which understates the entropy of what is loosely bound.", "°C": [200, 300, 400], "forward": {"rev-vdW-DF2_zero_point_change_to_the_top_eV": -0.04, "rev-vdW-DF2_prefactor_over_the_top_at_300_°C_per_s": "5.1e+13", "log10_rate_constant_per_s": {"rev-vdW-DF2": [-1.5, 1.2, 3.1], "r²SCAN+rVV10": [-2.4, 0.5, 2.5], "optB88-vdW": [-0.6, 2.0, 3.8], "RPBE": [-2.1, 0.7, 2.7], "range": [1.8, 1.5, 1.3], "range_without_RPBE": [1.8, 1.5, 1.3]}}, "backward": {"rev-vdW-DF2_zero_point_change_to_the_top_eV": -0.06, "rev-vdW-DF2_prefactor_over_the_top_at_300_°C_per_s": "1.6e+13", "log10_rate_constant_per_s": {"rev-vdW-DF2": [1.4, 3.5, 5.0], "r²SCAN+rVV10": [0.9, 3.1, 4.6], "optB88-vdW": [1.4, 3.5, 5.0], "RPBE": [-0.1, 2.3, 3.9], "range": [1.5, 1.2, 1.1], "range_without_RPBE": [0.5, 0.4, 0.4]}}}, "in_rev-vdW-DF2": {"apart": {"Al(N(CH3)2)3*": "Al to 4 Al and 1 Ti; N to 1 Al (×2)", "Ti(N(CH3)2)2Cl2*": "Ti to 4 Al and 1 Ti; N to 1 Al (×2); Cl to 1 Al (×2)", "Al(N(CH3)2)3Cl*": "Al to 1 Al; N to 1 Al (×3)", "Ti(N(CH3)2)2Cl*": "Ti to 4 Al and 1 Ti; N to 1 Al (×2)"}, "along_the_path": {"before": {"eV_against_the_top_on_the_structures_mesh": -0.24, "parting_Ti29–Cl48_Å": 2.5, "forming_Al1–Cl48_Å": 3.5, "bonded": "Al to 2 Al; N to 1 Al (×3); Ti to 4 Al and 1 Ti; Cl to 1 Al (×2)"}, "top": {"eV_against_the_top_on_the_structures_mesh": 0.0, "parting_Ti29–Cl48_Å": 3.06, "forming_Al1–Cl48_Å": 2.91, "bonded": "Al to 2 Al; N to 1 Al (×3); Ti to 4 Al and 1 Ti; Cl to 1 Al (×2)"}, "after": {"eV_against_the_top_on_the_structures_mesh": -0.88, "parting_Ti29–Cl48_Å": 4.51, "forming_Al1–Cl48_Å": 2.18, "bonded": "N to 1 Al (×3); Ti to 4 Al and 1 Ti; Cl to 1 Al"}}, "at_the_top": {"bonds_to_the_slab_Å": {"Al1–Al(s)": [2.92, 3.02], "N15–Al(s)": [2.08], "N24–Al(s)": [2.01], "Ti29–Ti(s)": [2.9], "Ti29–Al(s)": [2.91, 3.03, 3.1, 3.12], "N34–Al(s)": [2.0], "Cl48–Al(s)": [2.29], "Cl49–Al(s)": [2.49]}, "own_bonds_Å": {"Al1–N6": 1.83, "C2–N6": 1.45, "N6–C7": 1.45, "Al1–N15": 1.93, "C11–N15": 1.48, "N15–C16": 1.48, "Al1–N24": 1.94, "C20–N24": 1.48, "N24–C25": 1.48, "Ti29–N34": 2.16, "C30–N34": 1.47, "N34–C35": 1.48, "Ti29–N43": 1.9, "C39–N43": 1.46, "N43–C44": 1.44, "Ti29–Cl49": 2.41}, "bader_charge_e": -1.88, "bader_charges_e": {"Al1": 2.13, "C2": 0.36, "N6": -1.36, "C7": 0.36, "C11": 0.29, "N15": -1.52, "C16": 0.27, "C20": 0.29, "N24": -1.51, "C25": 0.27, "Ti29": 1.41, "C30": 0.3, "N34": -1.34, "C35": 0.29, "C39": 0.3, "N43": -1.09, "C44": 0.33, "Cl48": -0.84, "Cl49": -0.76}, "work_function_eV": {"clean": 4.31, "with_it": 3.52}, "d_band_centre_of_the_bonded_atoms_when_clean_eV": 1.23, "largest_move_of_a_slab_atom_Å": 0.2, "wavenumbers_cm-1": "103i 52 59 62 64 70 80 88 95 106 112 118 126 138 139 141 142 154 157 164 183 189 190 195 197 204 205 213 216 223 240 247 249 258 264 267 279 283 285 288 297 311 322 323 339 351 370 374 393 421 435 476 496 518 553 557 607 876 883 892 902 968 1008 1013 1017 1031 1041 1055 1063 1068 1070 1077 1079 1088 1090 1094 1119 1123 1128 1129 1132 1149 1194 1198 1201 1226 1246 1372 1373 1382 1385 1391 1398 1398 1401 1405 1407 1410 1412 1413 1415 1418 1420 1421 1422 1429 1432 1433 1434 1438 1444 1448 1450 1454 1455 1457 1466 2815 2834 2854 2858 2860 2869 2874 2885 2888 2892 2899 2904 2908 2923 2942 2948 2951 2953 2953 2955 2963 2980 2980 2984 2990 3003 3015 3021 3026 3040", "structure_Å": "Al1 0.00 0.00 2.48; C2 0.56 -0.29 5.30; H3 0.28 -1.33 5.09; H4 1.64 -0.26 5.54; H5 0.02 0.01 6.22; N6 0.20 0.59 4.20; C7 0.44 1.97 4.57; H8 0.27 2.66 3.73; H9 1.49 2.13 4.90; H10 -0.21 2.28 5.41; C11 -0.44 -2.92 2.75; H12 -1.44 -2.84 2.31; H13 -0.04 -3.91 2.45; H14 -0.53 -2.89 3.85; N15 0.46 -1.86 2.24; C16 1.83 -2.15 2.71; H17 2.55 -1.44 2.30; H18 2.13 -3.17 2.39; H19 1.89 -2.13 3.81; C20 -2.87 -0.51 2.89; H21 -2.64 -0.48 3.97; H22 -3.89 -0.12 2.72; H23 -2.87 -1.55 2.54; N24 -1.89 0.30 2.13; C25 -2.11 1.72 2.51; H26 -1.33 2.36 2.05; H27 -3.08 2.07 2.13; H28 -2.08 1.83 3.60; Ti29 5.32 2.55 1.69; C30 8.16 2.34 2.92; H31 8.28 1.37 2.41; H32 9.15 2.79 3.07; H33 7.72 2.16 3.91; N34 7.32 3.25 2.12; C35 7.43 4.59 2.73; H36 8.48 4.95 2.66; H37 6.79 5.32 2.22; H38 7.15 4.56 3.80; C39 4.72 3.42 4.16; H40 5.00 4.32 4.73; H41 3.88 2.92 4.68; H42 5.58 2.72 4.19; N43 4.35 3.76 2.79; C44 3.19 4.61 2.76; H45 2.81 4.74 1.74; H46 3.41 5.61 3.18; H47 2.37 4.17 3.36; Cl48 2.63 1.24 2.34; Cl49 5.75 0.30 2.42; Al(s) -1.91 0.01 0.14; Al(s) 0.30 -1.76 0.17; Ti(s) 5.24 2.47 -1.21; Al(s) 7.68 3.31 0.16; Al(s) 2.82 1.61 0.08; Al(s) 5.48 5.02 -0.07; Al(s) 5.06 -0.07 0.05"}}, "notes": ["Whatever has over nine atoms other than H is in a wider cell than the rest. Each energy is taken against its own cell's clean slab."], "run_times": ["a search for a fragment's poses with the learned potential PET-MAD (140 atoms): 970 s on 16 vCPUs (AMD EPYC).", "a search for a step's saddles with the learned potential PET-MAD (161 atoms): 3,064 s on 16 vCPUs (AMD EPYC).", "rev-vdW-DF2 search for a saddle and its ends in our DFT code, with the learned potential PET-MAD choosing the steps (161 atoms): 1,499 s on 16 vCPUs (AMD EPYC).", "rev-vdW-DF2 relaxation of a slab in our DFT code (112 atoms): 39 s on 16 vCPUs (AMD EPYC).", "rev-vdW-DF2 single point on a slab in our DFT code, with a search for lower electronic states, 3 runs (112 to 161 atoms): 21 to 428 s each on 16 vCPUs (AMD EPYC).", "r²SCAN+rVV10 single point on a slab in our DFT code, with a search for lower electronic states, 2 runs (112 to 161 atoms): 121 to 123 s each on 16 vCPUs (AMD EPYC).", "optB88-vdW single point on a slab in our DFT code, with a search for lower electronic states, 2 runs (112 to 161 atoms): 41 to 44 s each on 16 vCPUs (AMD EPYC).", "RPBE single point on a slab in our DFT code, with a search for lower electronic states, 2 runs (112 to 161 atoms): 27 to 31 s each on 16 vCPUs (AMD EPYC).", "searches for saddles and their ends with a learned potential, and not DFT (161 atoms): 11 s on one shared H100.", "rev-vdW-DF2 force constants of an adsorbate by finite differences in our DFT code, 9 runs (161 atoms): 790 to 2,453 s each on 16 vCPUs (AMD EPYC, Intel Xeon)."]}